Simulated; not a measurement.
{"formula": "Ba2BN2Br", "space_group": "R-3m", "property": "spin–orbit splittings at the band edges", "method": {"name": "r²SCAN with spin–orbit coupling", "program": "dft", "known_error": "In our tests on 11 semiconductors with no atom heavier than tellurium, r²SCAN's split-off energies were typically 5% under the measured ones (in Carrier and Wei, arXiv:cond-mat/0403409), while its gaps are usually too narrow, and its spin splittings have had only one test against measurement (Sakano et al., arXiv:1205.3005)."}, "notes": ["The bands, and so the gap, were made self-consistent with spin–orbit coupling, with no atom moved.", "The crystal has an inversion, which with time reversal keeps every level twofold, so no band's spins are split.", "Coordinates of k are in the reciprocal axes of the conventional cell.", "The remaining notes are on the crystal's structure and ground state.", "The gap in r²SCAN+rVV10 is typically 20 to 30% too narrow, by our tests."], "values": {"r²SCAN_gap_without_the_coupling_eV": 2.67, "r²SCAN_gap_with_the_coupling_eV": 2.67, "valence_top_at": "zone-boundary point k = (0.5, 0, 0.5)", "conduction_bottom_at": "Γ", "valence_spin_splitting_meV": 0, "valence_spin_splitting_coefficient_α_eV_Å": 0, "conduction_spin_splitting_meV": 0, "conduction_spin_splitting_coefficient_α_eV_Å": 0}, "structure": {"cell": {"a": 4.372, "c": 27.261}, "sites": [["Ba", "6c", 0, 0, 0.2529], ["B", "3a", 0, 0, 0], ["N", "6c", 0, 0, 0.0492], ["Br", "3b", 0, 0, 0.5]], "relaxed_in": "r²SCAN+rVV10", "starting_structure": "a calculated one, made by putting other elements into a structure from the Materials Project or the Crystallography Open Database and relaxing it with the learned potential PET-OMat"}, "ground_state": {"method": "r²SCAN+rVV10", "program": "dft", "energy_above_hull_meV_per_atom": 0, "magnetic_order": "none"}, "notes_on_the_results": {"notes": ["Without the coupling, neither edge is a threefold level that lies clear of the other bands, so no split-off energy is given."]}, "run_times": {"this_property": ["r²SCAN single point, 2 runs (6 atoms): 4 s (64 k-points) and 4 s (338 k-points) on 4 vCPUs (AMD EPYC).", "r²SCAN single point with band energies, 2 runs (6 atoms, 64 k-points): 5 s (bands at 19 k-points) and 7 s (bands at 60 k-points) on 4 vCPUs (Intel Xeon).", "r²SCAN+SOC single point with band energies (6 atoms, 64 k-points, with a search for the band edges over many further k-points): 6 s on 16 vCPUs (AMD EPYC).", "Together these used 2.9 vCPU-minutes."]}}